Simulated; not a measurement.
{"formula": "Cs3NpCl8", "space_group": "Cc", "property": "Bader charges", "method": {"name": "r²SCAN+U (U = 1 eV on Np), with Bader's analysis of the density", "program": "our DFT code", "known_error": "In our tests on over 100 crystals, our DFT code's and VASP's mean charges of an element differed by 0.01 e in the median, and by about 0.3 e at most, in perchlorates, where our DFT code's match a calculation with all the electrons."}, "notes": ["Sites are numbered by element in the order of the structure's list, and are given only where an element's atoms differ by 0.05 e or more.", "A Bader charge is not an oxidation state: in a salt it's usually smaller, and in an alloy it also counts how the atoms share the space.", "Our own script averages the atoms' charges, and gives any maximum of the density on a bond between two like atoms of a non-metal or metalloid to those atoms.", "The values leave out spin–orbit coupling.", "The remaining notes are on the crystal's structure and ground state.", "The ground state's moments on neptunium are the spins alone, without the orbital moments that spin–orbit coupling brings. The real moments on neptunium, and their order, may be quite different, or they may vanish.", "An order of f orbitals can distort a crystal far more here than it really does.", "r²SCAN+U can choose the wrong magnetic order, or give one to a crystal that really has none."], "caution": "The crystal's structure or ground state is in some doubt; see the notes after the results.", "values": {"mean_charges_e": {"Cs": 0.88, "Np": 2.43, "Cl": -0.64}, "charges_of_unlike_sites_e": {"Cl1": -0.62, "Cl2": -0.59, "Cl3": -0.7, "Cl4": -0.85, "Cl5": -0.58, "Cl6": -0.57, "Cl7": -0.6, "Cl8": -0.57}, "mean_basin_volumes_Å3": {"Cs": 39.3, "Np": 17.2, "Cl": 33.5}}, "structure": {"cell": {"a": 10.349, "b": 17.962, "c": 8.93, "beta": 92.23}, "sites": [["Cs", "4a", 0, 0.0763, 0], ["Cs", "4a", 0.0388, 0.4227, 0.4742], ["Cs", "4a", 0.2682, 0.3472, 0.9853], ["Np", "4a", 0.2732, 0.1664, 0.558], ["Cl", "4a", 0.0636, 0.2399, 0.6307], ["Cl", "4a", 0.0969, 0.1055, 0.3853], ["Cl", "4a", 0.2562, 0.1678, 0.8688], ["Cl", "4a", 0.272, 0.4994, 0.2358], ["Cl", "4a", 0.28, 0.2818, 0.3861], ["Cl", "4a", 0.2951, 0.0306, 0.6512], ["Cl", "4a", 0.4351, 0.1138, 0.3698], ["Cl", "4a", 0.4836, 0.2253, 0.6662]], "relaxed_in": "r²SCAN+U (U = 1 eV on Np)", "starting_structure": "a calculated one from the Alexandria database"}, "ground_state": {"method": "r²SCAN+U", "program": "our DFT code", "energy_above_hull_meV_per_atom": 107, "magnetic_order": "ferromagnetic", "kind_of_order_is_decided_in_this_method": false}, "notes_on_the_results": {"notes": ["The basins leave out 3% of the cell, where the density is under 0.001 electrons per bohr³.", "The remaining notes are on the crystal's structure and ground state.", "The crystal's relaxation began in space group P6_3mc with 24 atoms in the primitive cell, and didn't keep that symmetry.", "The magnetic order is undecided, since the lowest states are too close to rank with confidence. The spins lie 7.3 Å or more apart and hardly couple, so they would be paramagnetic at all but the lowest temperatures."]}, "run_times": {"this_property": ["Our DFT code, r²SCAN+U single point with Bader charges (24 atoms, 64 k-points, spin-polarised): 3.7 min on 16 vCPUs (Intel Xeon)."]}}